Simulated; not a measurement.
{"film": "amorphous Ga–Zn oxide (Ga:Zn = 2:1)", "defect": "one added H", "series": "Added H atoms in amorphous Ga–Zn oxide (Ga:Zn = 2:1), from site to site", "method": "Plane-wave PAW DFT in our DFT code, at the one k-point (¼, ¼, ¼) and at the film's own fixed lattice. r²SCAN found the structures, with the middle of a smooth cutoff at 330 eV in the searches and then at 540 eV. HSE06, DD-PBE0 and HISS are single points at those structures, at 510 eV. DD-PBE0 has 1/ε∞ = 0.313 of exact exchange, by the film's calculated ε∞, and HISS is a double range-separated hybrid. An even number of electrons was relaxed without spin, and then tested for a lower magnetic state in r²SCAN, but in the hybrids only at saddles with a narrow gap. \"HSE06, relaxed\" is no single point, but has each structure converged again in HSE06. At each charge DFT relaxed starting structures about the site, and for a full shell that stayed there a learned potential proposed more. The lowest form at the site was taken, which needn't be the lowest in the cell. Where hops were searched, it then settled, step by step, into any lower minimum that it reaches with its electrons kept, either over less than 0.2 eV or, if that minimum is no hop away, by a way no higher than its lowest hop. Values are for the settled form unless they say otherwise. H was searched throughout one sphere, of radius 3.5 Å about an O, so its forms lie at different places. At +1 it's a hydroxyl. At −1 it was searched as H⁻ on metal, and separately as a hydroxyl beside two electrons that metals trap within 4.2 Å of the H, and a level takes the lower of those in each method unless it says otherwise. That second search mostly began by drawing two metals together as the O between them made way. It had no learned potential, hops or settling, so how fast its form arises is unknown, and charge 0 wasn't started from it. A formation energy has the Fermi level at the conduction edge, counts O from ½O₂ and H from ½H₂ at rest, and has Kumagai and Oba's correction for a charge's images. A level (q/q′) is the Fermi level at which those charges tie. Levels are counted from the same method's conduction edge in the perfect cell, with its atoms at rest, so a negative one is in the gap and a positive one in the band. That edge is at Γ, from a 2×2×2 mesh. Electrons that spread over more than a quarter of the atoms are the band's, and give no value. Atoms' shares and charges, lengths and harmonic wavenumbers are r²SCAN's. A free energy adds the ideal gas and three modes for each atom that comes or goes, and no other change in the film's vibrations or edges. To see whether the glass itself had relaxed, each full shell's form was undone, with any missing O put back in the best of up to 25 holes. A form one hop away wasn't, and may include such a gain. It's the end of one of the lowest few hops, and others may end lower. In, Ga and Zn count as bonded to O within 2.65, 2.35 and 2.5 Å, and to H within 2.45, 2.2 and 2.25. A bond to O is broken or made if it passes that by 0.15 Å on both sides. Coordinates are in Å from the O, the vacant site, the H or the middle of two H.", "film's_making": "The film is modelled by 8 cubic, periodic and stoichiometric cells of 168 atoms, with no surface and no hydrogen of their own. A learned potential cooled each from a melt, at 10 K/ps from 1,900 to 700 K, at no pressure. r²SCAN relaxed the cells to zero pressure, though a cube keeps a shear stress of about 1 GPa, and aged them: it put a vacancy (neutral, and +2) or a proton at each O, or a hydride beside each metal atom, relaxed, undid that and relaxed again, and kept any form that was over 0.04 eV lower with no O–O or metal–metal bond. A wider search can still find lower ones. A sputtered or ALD film isn't made so, and its structure may differ.", "known_errors": "At 34 sites r²SCAN's search was repeated with twice the effort and another seed. Of their 60 forms, 49 kept their energy within 0.05 eV. Seven came out lower, by up to 0.4 eV (about 30% of r²SCAN's gap), and four higher, by up to 0.75. Forms in five compositions were relaxed again in cells eight times as large, in r²SCAN at the lower cutoff and with no new search. Some bare vacancies then gave their electrons to the band, and fell by 0.4 to 1.5 eV (30% of r²SCAN's gap or more), so the small cell can hold forms that a film wouldn't. They were all three neutral ones whose filled level lay within 0.3 eV of the conduction edge, three of 13 from there to 0.7, and seven of nine at +1 within 0.6, but none of 13 deeper forms. With electrons kept at the defect, 39 levels moved by 0.05 eV (root mean square; 4% of that gap), and 81 formation energies by 0.06, but 20 others, in which more than five atoms move over 0.5 Å, by 0.18 (15%). At the same structures, 16 r²SCAN levels differed in VASP by 0.04 eV, and 40 formation energies by 0.07 (root mean squares; 3 and 5% of the gap). From each method's conduction edge, 29 levels lay on average 0.57 eV higher in r²SCAN than in the RPA with G₀W₀'s edge, and 0.40 higher in HSE06 (19 and 14% of G₀W₀'s gap). DD-PBE0's and HISS's differed from the RPA's by 2 and 5% of it (root mean squares), though their gaps are 17% wider. Those tests were made before the hydroxyl was searched at −1. With about twice the starts its energy stayed within 0.05 eV at 17 of 24 sites, fell at six, by up to 0.3 eV (about 25% of r²SCAN's gap), and rose at one, by 0.4. A site then also starts from the whole cell's other minima, which lowered about one in eight, by a median of 0.3 eV and up to 1.2. Others may be missed by as much. In cells eight times as large, 20 forms with two electrons trapped beside one H were relaxed again too. Five of the nine whose filled level lay over r²SCAN's conduction edge or within 0.3 eV of it gave them to the band, but none of 11 deeper ones. With their electrons kept, their levels moved by 0.05 eV (root mean square; 3% of r²SCAN's gap). With the hydroxyl, 13 r²SCAN levels differed in VASP by 0.02 eV (2% of the gap), and 11 lay on average 0.57 eV over the RPA's, HSE06's 0.36 over, DD-PBE0's 0.04 under and HISS's 0.06 over (19, 12, 1 and 2% of G₀W₀'s gap). The correction for images puts its whole charge at the H, which by a model of two point charges lowers its level by about 0.02 eV.", "lab_check": "We found no measured thermodynamic level or formation energy of this defect in an amorphous film, so those and their trends with composition are unchecked. r²SCAN and HSE06 make H a shallow donor in crystalline ZnO, In₂O₃ and β-Ga₂O₃, as H or muonium is observed to be, while DD-PBE0 and HISS put its (+1/−1) level 0.3 eV under β-Ga₂O₃'s conduction edge. In dense amorphous InGaZnO₄ each method makes the lowest H⁺ stabler than the lowest H⁻ up to the conduction edge, in all eight cells, and in HSE06 no neutral atom was stable at any of 58 sites, as measured carriers and muons imply. A hydroxyl beside two trapped electrons, which was searched after that check, is stabler than the cell's lowest H⁺ at the edge in one of them in DD-PBE0 and HISS, and in none in r²SCAN or HSE06. With no bar set, H⁻'s filled level there (at the 50 or so sites where it stood out from the valence band) was on average 27% shallower in HSE06 than a measured state that grows with H but may be OH's, and 3 to 6% deeper in HISS and DD-PBE0. Five of hydrogen's harmonic wavenumbers in crystalline ZnO and In₂O₃ were 5.3% from measured ones in r²SCAN (root mean square, with the stretches' anharmonicity taken out), which just misses our bar of 5%. HSE06's gap of amorphous InGaZnO₄ is 21% under measured ones, and DD-PBE0's and HISS's are 8 to 9% over.", "cell": {"atoms": "Ga48 Zn24 O96", "side_Å": 12.94, "film's_density_g/cm³": 5.08}, "site": "cell 8, site 160, an O that was chosen at random, apart from its cell's others", "cell's_gap_eV": {"r²SCAN": 2.05, "HSE06": 3.3, "DD-PBE0": 4.65, "HISS": 4.25, "HSE06, relaxed": 3.33}, "calculated_static_permittivity_in_the_correction": 10.4, "charges": [{"charge": "+1", "starting_structures": "55, of which 12 went to another place or bonding", "hydrogen_is": "a hydroxyl", "hydrogen": [{"nearest_O_Å": 0.987, "next_O_Å": 1.62, "between_those_O_Å": 2.56, "nearest_O's_metals": "Ga at 1.85 Å (4 O), Ga at 2.09 Å (5 O)", "Bader_charge_e": 0.62}], "from_the_chosen_site_Å": 3.64, "film's_change": {"furthest_move": "Zn by 0.87 Å", "move_over_0.5_Å": "1 Zn and 1 O", "bonds_broken": "1 Ga–O and 2 Zn–O", "bonds_made": "1 Ga–O and 3 Zn–O"}, "atoms_within_3.5_Å_xyz": "H 0.00 0.00 0.00; O -0.46 0.87 -0.03; O 1.06 -1.10 0.53; Ga -1.13 1.17 1.67; Ga 2.29 -0.22 -0.57; O 1.50 0.66 -1.94; Ga 0.43 2.10 -1.47; Zn -0.41 -2.57 0.17; Zn 1.22 -1.36 2.43; O -1.71 -2.26 -1.19; O 0.27 1.51 2.81; O -1.19 -2.47 1.95; O -2.51 0.21 2.36; O 1.54 3.10 -0.28", "H's_wavenumbers_cm⁻¹": [3237, 1242, 721], "formation_energy_eV": {"r²SCAN": -0.18, "HSE06": 0.04, "DD-PBE0": 0.61, "HISS": 0.45, "HSE06, relaxed": 0.06}, "of_which_the_images'_correction_in_r²SCAN_eV": 0.11}, {"charge": "0", "searched_without": "any start from the hydroxyl beside trapped electrons, which with one electron may be a form too, and the lowest", "starting_structures": "2, of which 2 gave electrons to the conduction band", "no_form": "r²SCAN found none here, and the hybrids weren't tried."}, {"charge": "−1", "searched_as": "H⁻ on metal", "starting_structures": "45, of which 14 went to another place or bonding and 2 gave electrons to the conduction band", "hydrogen_is": "H on metal", "hydrogen": [{"nearest_O_Å": 2.379, "its_metals": "Ga at 1.61 Å (4 O), Zn at 2.11 Å (4 O)", "Bader_charge_e": -0.46}], "from_the_chosen_site_Å": 3.1, "film's_change": {"furthest_move": "Ga by 1.05 Å", "move_over_0.5_Å": "1 Ga, 1 Zn and 3 O", "bonds_broken": "2 Ga–O and 1 Zn–O", "bonds_made": "2 Ga–O and 3 Zn–O"}, "atoms_within_3.5_Å_xyz": "H 0.00 0.00 0.00; Ga 1.09 -0.94 0.74; Zn 0.08 1.79 1.11; Ga -0.68 1.34 -1.79; O 1.68 0.75 1.51; O -1.24 2.13 -0.22; O -0.01 -0.27 -2.46; O 0.58 -2.50 -0.39; O -2.12 -1.51 0.20; O 0.14 -1.36 2.51; Ga -0.12 -2.07 -2.00; O 0.99 2.15 -1.85; O 2.78 -0.59 -1.22; Ga 2.07 0.73 -2.22; Zn -1.65 -1.97 2.03; O -0.66 1.58 2.97", "H's_wavenumbers_cm⁻¹": [1704, 984, 612], "highest_filled_Kohn–Sham_level_with_over_8%_on_H,_where_near_or_over_the_valence_edge_eV": {"r²SCAN": -1.54, "HSE06": -2.51, "DD-PBE0": -3.78, "HISS": -3.31, "HSE06, relaxed": -2.49}, "formation_energy_eV": {"r²SCAN": 1.19, "HSE06": 1.01, "DD-PBE0": 0.49, "HISS": 0.83, "HSE06, relaxed": 1.0}, "of_which_the_images'_correction_in_r²SCAN_eV": 0.1, "to_add_for_a_free_energy_eV": {"for its H, against 0.05 bar of H₂": {"100 °C": 0.32}}}, {"charge": "−1", "searched_as": "a hydroxyl beside two trapped electrons", "starting_structures": "85, of which 12 gave electrons to the conduction band, 22 went to another place or bonding and 1 trapped their charge elsewhere in the film", "hydrogen_is": "a hydroxyl", "hydrogen": [{"nearest_O_Å": 0.963, "next_O_Å": 2.61, "between_those_O_Å": 2.82, "nearest_O's_metals": "Ga at 1.89 Å (5 O)", "Bader_charge_e": 0.55}], "trapped_electrons": {"of_the_highest_filled_level": "Zn with 3 O has 23% (and gains 0.48 e), Ga with 3 O has 22% (and gains 0.69 e)", "closest_of_those_metals": "Zn–Ga at 2.43 Å, against 3.18 in the perfect film"}, "from_the_chosen_site_Å": 3.29, "film's_change": {"furthest_move": "O by 2.70 Å", "move_over_0.5_Å": "2 O and 1 Zn", "bonds_broken": "1 Ga–O and 2 Zn–O", "bonds_made": "1 Ga–O and 1 Zn–O"}, "atoms_within_3.5_Å_xyz": "H 0.00 0.00 0.00; O -0.59 -0.05 0.76; Ga 0.02 1.00 2.22; O 1.69 1.52 1.28; O -0.76 -2.47 -0.43; Zn 0.57 -2.46 0.92; O 2.08 -1.18 1.39; O 2.36 0.86 -1.17; Ga 1.49 2.33 -0.43; O -0.21 2.61 -1.06; Ga -2.41 -1.68 -0.35; Ga 3.00 0.13 0.42; Ga -1.74 2.59 0.07; O 1.46 -1.97 -2.20; O -0.84 2.65 1.84; Zn 1.88 -0.20 -2.77; O -2.97 -0.39 -1.56", "H's_wavenumbers_cm⁻¹": [3780, 878, 504], "trapped_electrons'_Kohn–Sham_level_eV": {"r²SCAN": -1.13, "HSE06": -1.88, "DD-PBE0": -3.06, "HISS": -2.48, "HSE06, relaxed": -1.88}, "formation_energy_eV": {"r²SCAN": 0.9, "HSE06": 0.72, "DD-PBE0": 0.27, "HISS": 0.65, "HSE06, relaxed": 0.7}, "of_which_the_images'_correction_in_r²SCAN_eV": 0.11, "to_add_for_a_free_energy_eV": {"for its H, against 0.05 bar of H₂": {"100 °C": 0.43}}, "relaxed_at_+1,_in_r²SCAN_at_the_lower_cutoff": {"over_the_form_given_at_+1_eV": 0.51, "film's_furthest_atom_from_its_first_place_Å": 0.83}}], "level_(+1/−1)_from_the_conduction_edge_eV": {"r²SCAN": 0.54, "HSE06": 0.34, "DD-PBE0": -0.17, "HISS": 0.1, "HSE06, relaxed": 0.32}, "that_level_with_each_form_at_−1_eV": {"searched as H⁻ on metal": {"r²SCAN": 0.69, "HSE06": 0.49, "DD-PBE0": -0.06, "HISS": 0.19, "HSE06, relaxed": 0.47}, "searched as a hydroxyl beside two trapped electrons": {"r²SCAN": 0.54, "HSE06": 0.34, "DD-PBE0": -0.17, "HISS": 0.1, "HSE06, relaxed": 0.32}}, "stable_charge_at_the_conduction_edge,_before_any_hop": {"r²SCAN": "+1", "HSE06": "+1", "DD-PBE0": "−1", "HISS": "+1", "HSE06, relaxed": "+1"}, "those_methods_agree_on_it": false, "notes": ["At charge +1, it settled outside the places or the bonding that were searched, and the values are for where it went.", "In the first form at −1, the film doesn't go back once the defect is undone, but in r²SCAN stays 0.10 eV over where it began."], "note_on_the_runs": "A run of rough relaxations has up to four, with the time of all and the steps of the longest.", "run_times": ["rough r²SCAN relaxations of a search, in our DFT code, 29 runs (168 to 169 atoms): 102 to 1,596 s each on 4 vCPUs (AMD EPYC, Intel Xeon).", "relaxations with a learned potential, and not DFT, 2 runs (169 atoms): 7 to 9 s each on one shared H100.", "rough r²SCAN relaxations of a search, in our DFT code, 28 runs (168 to 169 atoms): 9 to 75 s each on one H100.", "r²SCAN relaxation and single point, in our DFT code, 5 runs (168 to 169 atoms): 12 to 17 s each on one H100.", "single points in HSE06, DD-PBE0, HISS, with the search for lower states, in our DFT code, 4 runs (168 to 169 atoms): 38 to 42 s each on one H100.", "HSE06 relaxation and single point, in our DFT code, 4 runs (168 to 169 atoms): 20 to 24 s each on one H100.", "r²SCAN force constants by finite differences, in our DFT code, 3 runs (169 atoms): 295 to 937 s each on 8 vCPUs (AMD EPYC 9755).", "the molecule H₂ in each method, in our DFT code (2 atoms): 56 s on one H200.", "r²SCAN relaxation and single point, in our DFT code (168 atoms): 240 s on 8 vCPUs (Intel Xeon).", "single points in r²SCAN, HSE06, DD-PBE0, HISS, with the search for lower states, in our DFT code (168 atoms): 124 s on one H100.", "single points in HSE06, with the search for lower states, in our DFT code (168 atoms): 38 s on one H100."]}